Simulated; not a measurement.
{"formula": "Pb2ZnCoO6", "space_group": "R3", "property": "Bader charges", "method": {"name": "r²SCAN+U (U = 2.3 eV on Co), with Bader's analysis of the density", "program": "our DFT code", "known_error": "In our tests on over 100 crystals, our DFT code's and VASP's mean charges of an element differed by 0.01 e in the median, and by about 0.3 e at most, in perchlorates, where our DFT code's match a calculation with all the electrons."}, "notes": ["A Bader charge is not an oxidation state: in a salt it's usually smaller, and in an alloy it also counts how the atoms share the space.", "Our own script averages the atoms' charges, and gives any maximum of the density on a bond between two like atoms of a non-metal or metalloid to those atoms.", "Electrons between the atoms, as in an electride, count as an atom's unless the density has a maximum there.", "The values leave out spin–orbit coupling.", "The remaining notes are on the crystal's structure and ground state.", "r²SCAN+U can choose the wrong magnetic order, or give one to a crystal that really has none."], "caution": "The crystal's structure or ground state is in some doubt; see the notes after the results.", "values": {"mean_charges_e": {"Pb": 2.1, "Zn": 1.36, "Co": 1.41, "O": -1.16}, "mean_basin_volumes_Å3": {"Pb": 14.4, "Zn": 9.2, "Co": 9.3, "O": 12.5}}, "structure": {"cell": {"a": 5.437, "c": 14.295}, "sites": [["Pb", "3a", 0, 0, 0], ["Pb", "3a", 0, 0, 0.4977], ["Zn", "3a", 0, 0, 0.2184], ["Co", "3a", 0, 0, 0.7138], ["O", "9b", -0.0247, 0.6228, 0.4424], ["O", "9b", 0.0447, 0.3603, 0.2763]], "relaxed_in": "r²SCAN+U (U = 2.3 eV on Co)", "starting_structure": "a calculated one from the Alexandria database"}, "ground_state": {"method": "r²SCAN+U", "program": "our DFT code", "energy_above_hull_meV_per_atom": 58, "magnetic_order": "antiferromagnetic", "kind_of_order_is_decided_in_this_method": false}, "notes_on_the_results": {"notes": ["The remaining notes are on the crystal's structure and ground state.", "The magnetic order is undecided, since the lowest states are too close to rank with confidence.", "The crystal comes out as a metal with its U, which suits insulators: a U favours moments, and an order of charges or orbitals that would open a gap can be missed.", "Spin–orbit coupling takes the ground state's density of states at the Fermi level from 0.03 to 0.10 per eV per atom."]}, "run_times": {"this_property": ["Our DFT code, r²SCAN+U single point with Bader charges (20 atoms, 350 k-points, spin-polarised): 4.8 min on 16 vCPUs (Intel Xeon)."]}}